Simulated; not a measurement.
{"formula": "Ag2Hg7P8I6", "space_group": "C2/m", "property": "orbital make-up of the electronic states", "method": {"name": "r²SCAN+rVV10, with Löwdin's projections of the states", "program": "our DFT code", "known_error": "In our tests on 61 crystals, our DFT code and VASP agreed within 0.05 eV on a centre and 1 point on a share nine times in ten, but another choice of orbitals often changes a share by 10 to 60% of itself, and typically moves a centre by 0.1 eV, or by 0.3 for an early metal's d and 0.7 for a metal's p."}, "notes": ["Our DFT code projects the states on free atoms' orbitals, made orthogonal by Löwdin's method, and our own script averages over energy, so counts and shares are approximate.", "A shell's centre is the mean energy of the middle 80% of its filled states, over all its element's atoms, and its marks are the means around their 10% and 90% points. Its count includes its share of the bonds, so a formally empty shell has one too.", "Energies are from the valence-band top, and states are counted down to −12 eV, or −17 for Hg 5d, P 3p and I 5p. A shell may have gaps between its marks, so its centre is a mean and needn't be a level. Weight in a distant band can pull a mark far out, and the centre too.", "The shares of the highest filled and the lowest empty state are means over any states that are degenerate with them. Those within 0.3 eV can differ, since a flatter band nearby can outweigh that state.", "These states are calculated without spin–orbit coupling, which would split Hg 5d and I 5p.", "The remaining notes are on the crystal's structure and ground state.", "r²SCAN+rVV10 puts Cu's and Ag's filled d levels too high, so such a compound's gap is typically 0.6 to 1.1 eV too narrow, and can close."], "caution": "Some of these results are doubtful; see the notes after them.", "structure": {"cell": {"a": 13.153, "b": 11.06, "c": 8.396, "beta": 102.2}, "sites": [["Ag", "4e", 0.25, 0.25, 0], ["Hg", "2c", 0, 0, 0.5], ["Hg", "4i", 0.2713, 0, 0.3702], ["Hg", "8j", 0.0486, 0.3183, 0.2652], ["P", "4i", 0.0852, 0, 0.2433], ["P", "4i", 0.4377, 0, 0.566], ["P", "8j", 0.0795, 0.1581, 0.0792], ["I", "4i", 0.3538, 0, 0.0342], ["I", "8j", 0.162, 0.1978, 0.6491]], "relaxed_in": "r²SCAN+rVV10", "starting_structure": "a measured one from the Crystallography Open Database"}, "values": {"filled_shells": {"Ag 4d": {"electrons_per_atom": 9.9, "centre_eV": -3.51, "lower_mark_eV": -4.4, "upper_mark_eV": -1.9}, "Hg 5d": {"electrons_per_atom": 9.9, "centre_eV": -7.07, "lower_mark_eV": -7.9, "upper_mark_eV": -6.3}, "P 3p": {"electrons_per_atom": 3.6, "centre_eV": null, "lower_mark_eV": null, "upper_mark_eV": -1.2}, "I 5p": {"electrons_per_atom": 5.6, "centre_eV": -2.16, "lower_mark_eV": -4.7, "upper_mark_eV": -0.9}}, "shares_within_0.3_eV_of_the_valence_band_top_percent": {"P 3p": 42, "I 5p": 26, "Ag 4d": 14, "Hg 5d": 1, "the rest": 16}, "shares_within_0.3_eV_of_the_conduction_band_bottom_percent": {"P 3p": 26, "I 5p": 13, "Ag 4d": 1, "Hg 5d": 1, "the rest": 58}, "shares_of_the_highest_filled_state_percent": {"P 3p": 49, "I 5p": 23, "Ag 4d": 14, "Hg 5d": 1, "the rest": 13}, "shares_of_the_lowest_empty_state_percent": {"P 3p": 26, "I 5p": 12, "Ag 4d": 1, "Hg 5d": 1, "the rest": 60}}, "ground_state": {"method": "r²SCAN+rVV10", "program": "our DFT code", "energy_above_hull_meV_per_atom": 0, "magnetic_order": "none"}, "notes_on_the_results": {"notes": ["Part of P 3p lies far down, among the s bands, which pull its lower mark down to −9.1 eV, and can pull its centre too, which comes out at −4.16 eV, so neither is given as a value.", "The rest of the states lies in shells that aren't named, such as most elements' outer s, or in no orbital, as between the atoms. At the conduction-band bottom it is so large that the named shells are a poor description. Most metals' empty p shells aren't projected on, so their neighbours' counts and shares take in part of that weight."]}, "run_times": {"this_property": ["Our DFT code, r²SCAN+rVV10 single point with density of states (23 atoms, 4×4×4 k-mesh, 7×7×7 k-mesh for the density of states): 92 s on 16 vCPUs (AMD EPYC)."]}}